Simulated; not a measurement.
{"formula": "Sc4As3S", "space_group": "Cmmm", "property": "electric field gradients and quadrupole couplings", "method": {"name": "r²SCAN", "program": "dft", "known_error": "In our tests on 74 crystals, 83 quadrupole couplings of various elements lay typically 10% from the measured ones, and within 25% four times in five, though small ones can be far off."}, "notes": ["The gradients are for atoms at rest. Vzz is the tensor's principal value of largest size. A coupling is the size of eQVzz/h, for the isotope's tabulated quadrupole moment Q (Stone, IAEA, INDC(NDS)-0833, 2021). A site's number counts its element's sites in the structure's order."], "caution": "Some of these results are doubtful; see the notes after them.", "structure": {"cell": {"a": 7.663, "b": 10.818, "c": 3.827}, "sites": [["Sc", "4g", 0.2505, 0, 0], ["Sc", "4j", 0, 0.2499, 0.5], ["As", "2c", 0.5, 0, 0.5], ["As", "4e", 0.25, 0.25, 0], ["S", "2d", 0, 0, 0.5]], "relaxed_in": "r²SCAN", "starting_structure": "a calculated one from the Alexandria database"}, "values": {"sites": {"Sc1": {"Vzz_1e21_V_per_m2": -1.57, "asymmetry": 0.1, "isotope": "45Sc", "quadrupole_coupling_size_MHz": 8.37, "highest_NQR_line_MHz": 1.79}, "Sc2": {"Vzz_1e21_V_per_m2": 1.46, "asymmetry": 0.0, "isotope": "45Sc", "quadrupole_coupling_size_MHz": 7.79, "highest_NQR_line_MHz": 1.67}, "As1": {"Vzz_1e21_V_per_m2": 0.4, "asymmetry": 0.81, "Vzz_axis": "along a", "isotope": "75As", "quadrupole_coupling_size_MHz": 3.04, "highest_NQR_line_MHz": 1.68}, "As2": {"Vzz_1e21_V_per_m2": 0.52, "asymmetry": 0.46, "Vzz_axis": "at 35° to its shortest bond (to Sc)", "isotope": "75As", "quadrupole_coupling_size_MHz": 3.89, "highest_NQR_line_MHz": 2.01}, "S": {"Vzz_1e21_V_per_m2": 0.62, "asymmetry": 0.43, "isotope": "33S", "quadrupole_coupling_size_MHz": 1.04, "highest_NQR_line_MHz": 0.538}}}, "ground_state": {"method": "r²SCAN", "program": "dft", "energy_above_hull_meV_per_atom": 3, "magnetic_order": "none"}, "notes_on_the_results": {"notes": ["At As1, a coarser mesh of k-points changes the gradient by 6%.", "By Löwdin's projections, As1's p orbital along the axis of Vzz holds 1.39 electrons, and the two across it 1.38 each on average; As2's p orbital along the axis of Vzz holds 1.40 electrons, and the two across it 1.39 each on average. These counts move charge from anions to cations, so they compare only between sites with like neighbours, and to about 0.03 electron. In our tests an imbalance of under 0.2 electron followed the gradient poorly.", "At Sc1, Sc2 and S, a coarser mesh of k-points may change the gradient by up to a quarter, or by 0.04 × 10²¹ V/m² where it is small.", "Where the asymmetry is near 1, Vzz's sign and axis say little."]}, "run_times": {"this_property": ["r²SCAN single point with electric field gradients, 2 runs (8 atoms): 8 s (1,152 k-points) and 18 s (2,496 k-points) on 16 vCPUs (AMD EPYC).", "r²SCAN single point (8 atoms, 600 k-points): 19 s on 4 vCPUs (AMD EPYC).", "Together these used 8.2 vCPU-minutes."]}}